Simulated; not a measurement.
{"formula": "SrCuAs", "space_group": "P6_3/mmc", "property": "point defect", "of": {"defect": "Sr on Cu's site"}, "method": {"name": "r²SCAN supercell at one k-point, searched from several starting structures in PBEsol, corrected for its size, and set against HSE06's band edges", "program": "VASP 6.6.1, with our DFT code for the band edges and the permittivity, and pydefect 0.10.1 for the correction", "known_error": "This sort of defect wasn't checked systematically, but donors' levels deeper than 0.1 eV were 0.4 eV from measured ones on average, and anion vacancies' 0.6 eV; formation energies were 0.5 eV off for Schottky and Frenkel pairs, nearly all in halides, and a like calculation of neutral oxygen vacancies was 0.8 eV off."}, "notes": ["Charges from +1 to −1 were calculated, in a supercell of 48 atoms whose images lie 11.2 Å apart. There, at one mean-value k-point, away from Γ, VASP relaxed ten defect structures with PBEsol, and then, with r²SCAN, the best at each charge that the defect held. A relaxation stops, often at its first step in the second functional, once it is predicted to gain under 4 meV more in the first or 8 meV in the second, and that gain is counted. One that runs out of steps may have up to 50 meV left. The size correction (after Kumagai and Oba) uses a static permittivity of 16.5 to 19.2 by axis.", "Only the nearest neighbours are listed, so longer bonds may be left out."], "caution": "Some of these results are doubtful; see the notes after them.", "values": {"host_band_gap_eV": 0.54, "stable_charges": [1, 0], "transition_levels": [{"charges": "+1/0", "above_valence_band_eV": 0.51, "below_conduction_band_eV": 0.03, "kind": "shallow donor"}], "formation_energy_with_fermi_level_at_valence_band_top_eV": {"+1": 2.67, "0": 3.18}, "formation_energy_with_fermi_level_in_mid_gap_eV": 2.94, "growth_for_these_energies": {"favours_the_defect": "most", "chemical_potentials_from_elements_at_0_K_eV": {"Sr": -1.07, "Cu": 0.0}, "in_equilibrium_with": ["elemental Cu", "solid Sr₃As₂ (structure by analogy)"]}, "opposite_growth": {"chemical_potentials_from_elements_at_0_K_eV": {"Sr": -2.62, "Cu": 0.0}, "in_equilibrium_with": ["elemental Cu", "solid SrCu₂As₂ (structure by analogy)"], "adds_to_formation_energy_eV": 1.55}}, "structure": {"cell": {"a": 4.248, "c": 8.566}, "sites": [["Sr", "2a", 0, 0, 0], ["Cu", "2c", "1/3", "2/3", 0.25], ["As", "2d", "1/3", "2/3", 0.75]], "relaxed_in": "r²SCAN", "starting_structure": "a calculated one from the Materials Project"}, "ground_state": {"method": "r²SCAN", "program": "our DFT code", "energy_above_hull_meV_per_atom": 0, "magnetic_order": "none"}, "notes_on_the_results": {"notes": ["Aligned by the mean electrostatic potential, HSE06's valence-band top lies 0.31 eV below r²SCAN's, and its conduction-band bottom 0.13 eV above r²SCAN's, whose gap is 0.10 eV with the supercell's settings. Unless it is said below, a deep level stays put while those edges move, so its depth changes by that edge's shift.", "The level (+1/0) is shallow: no deeper state of its electron was found by a search that began in PBEsol, and a hydrogen-like model with a calculated band mass of 0.68 free-electron masses binds it by roughly 0.028 eV.", "At a charge of +1, it has 4 As at 2.82 to 3.15 Å and 3 Sr at 3.13 Å, where Cu had 3 As at 2.45 Å and 3 Sr at 3.26 Å, and lies 0.9 Å off the site.", "At a charge of −1 the extra electrons spread widely from each of the search's usual starting structures that settled in PBEsol, whose conduction band lies too low. So four distorted starting structures were relaxed again at a k-point where that band lies 0.17 eV higher. None gave a settled structure with those electrons localised in the gap. A DX centre isn't ruled out.", "The remaining notes are on the crystal's structure and ground state.", "In r²SCAN, a gap as narrow as this crystal's is often half the real one, or less."]}, "run_times": {"this_property": ["Our DFT code, r²SCAN single point (6 atoms, 81 k-points): 6 s on 4 vCPUs (AMD EPYC).", "Our DFT code, HSE06 single point with band energies, 2 runs (6 atoms, 196 k-points): 44 s (bands at 3 k-points) and 57 s (bands at 1 k-point) on 16 vCPUs (AMD EPYC).", "Our DFT code, r²SCAN single point with band energies (6 atoms, 196 k-points, bands at 4 k-points): 8 s on 4 vCPUs (AMD EPYC).", "Our DFT code, r²SCAN DFPT Γ-point phonons, permittivity and Born charges with their ground state (6 atoms, 405 k-points, further k-points of its own for the field's response): 66 s on 16 vCPUs (AMD EPYC).", "pydefect, finite-size charge corrections, 9 runs: 2 s each on 4 vCPUs (Intel Xeon), summing to 18 s.", "Its runs, timed or not, include those on the perfect crystal, and any on an element, but not those behind its hull of competing phases."]}}